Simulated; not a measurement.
{"formula": "Ba2Nb15O32", "space_group": "R-3", "property": "surface energy and work function", "of": {"face": "(1 0 -1 1)", "terminations": ["half a plane of O, with Nb at 0.31 Å beneath it as cut", "half a plane of O, with NbO3 at 0.18 Å beneath it as cut"]}, "method": {"name": "r²SCAN on a slab", "program": "dft", "known_error": "In our r²SCAN tests on four faces of Fe and Ni, work functions were 0.25 to 1.0 eV too low, and Fe's mean surface energy matched measurement; other magnets' are untested."}, "notes": ["The slab was started in the crystal's magnetic order, and no other was tried at the face.", "The surface stress is rough: in our test on one face of a metal, it went from 0.8 to 1.9 N/m with the mesh and the thickness.", "The cut leaves half of one plane on each side, and a face that ends in a whole plane can have very different values.", "The cut breaks 11.7 Nb–O (1.89 to 2.11 Å) and 3.2 Ba–O (2.99 to 3.13 Å) bonds per nm², for the two new faces together.", "The slab's two sides differ, so its energy and stress are their means, and any pair of numbers is in the order of the terminations.", "The slab is bare and stoichiometric. A learned potential (PET-OMat) chose its cut and starting positions, from which r²SCAN relaxed it, with its middle held. A reconstruction may have been missed, and no other thickness was tried.", "The remaining notes are on the crystal's structure and ground state.", "Without a U, r²SCAN can turn an insulating oxide or halide with moments into a metal.", "r²SCAN can give a metal moments that are too large, or that the real one lacks, and can choose the wrong order."], "caution": "Some of these results are doubtful; see the notes after them.", "structure": {"cell": {"a": 7.805, "c": 35.598}, "sites": [["Ba", "6c", 0, 0, 0.3617], ["Nb", "3a", 0, 0, 0], ["Nb", "6c", 0, 0, 0.1393], ["Nb", "18f", 0.0234, 0.2167, 0.533], ["Nb", "18f", 0.0685, 0.4786, 0.4004], ["O", "6c", 0, 0, 0.238], ["O", "18f", 0.014, 0.2175, 0.0321], ["O", "18f", 0.0311, 0.2329, 0.4316], ["O", "18f", 0.0577, 0.2343, 0.2934], ["O", "18f", 0.0622, 0.2353, 0.8959], ["O", "18f", 0.0703, 0.2396, 0.1668]], "relaxed_in": "r²SCAN", "starting_structure": "a calculated one from the Materials Project", "slab": {"atoms": 98, "thickness_A": 13.3, "surface_cell": {"a": 7.8, "b": 12.69, "gamma": 107.9}}}, "values": {"mean_surface_energy_J_per_m2": 1.35, "work_function_eV": [4.71, 4.65], "mean_tensile_surface_stress_averaged_over_directions_N_per_m": -1.2, "outer_atoms_move_out_from_slab_middle_A": [{"O": 0.21}, {"O": 0.72}]}, "ground_state": {"method": "r²SCAN", "program": "dft", "energy_above_hull_meV_per_atom": 0, "magnetic_order": "ferromagnetic"}, "notes_on_the_results": {"notes": ["Relaxing moves O atoms by up to 1.7 Å, so the values are of a face that has rearranged, and may no longer end as it was cut.", "Another cut of this face gives 1.3 J/m², as the mean of its two sides.", "The remaining notes are on the crystal's structure and ground state.", "The ground state's Fermi level lies less than 0.1 eV above a gap of about 1.1 eV, with 1 electron between them for every 49 atoms."]}, "run_times": {"this_property": ["The learned potential PET-OMat, first guess at the structure, which DFT may not use (49 atoms): 11 s on 4 vCPUs (AMD EPYC).", "The learned potential PET-OMat, screening and relaxations of candidate slabs, 5 runs: from 9 s (at most 96 atoms) to 7.9 min (at most 168 atoms, 9 faces) on 16 vCPUs, summing to 12 min.", "r²SCAN relaxation in a fixed cell, 4 runs (spin-polarised, cell with vacuum): from 5.8 min (49 atoms, 25 k-points, 7 steps) to 3.5 h (98 atoms, 15 k-points, 13 steps) on 16 vCPUs (AMD EPYC), summing to 9.0 h.", "r²SCAN single point, 6 runs (spin-polarised): from 5.2 min (49 atoms, 294 k-points) to 35 min (98 atoms, 35 k-points, cell with vacuum) on 32 vCPUs (AMD EPYC), summing to 1.7 h.", "r²SCAN single point (49 atoms, 49 k-points, spin-polarised, cell with vacuum): 3.3 min on 16 vCPUs (Intel Xeon).", "r²SCAN single point with band energies (49 atoms, 49 k-points, bands at 8 k-points, spin-polarised, cell with vacuum): 3.8 min on 16 vCPUs (AMD EPYC).", "r²SCAN single point with band energies (98 atoms, 35 k-points, bands at 17 k-points, spin-polarised, cell with vacuum): 47 min on 32 vCPUs (AMD EPYC).", "Together these used 230 vCPU-hours.", "These runs were for 4 cuts of its faces together."]}}